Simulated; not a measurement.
{"formula": "Li6Yb(BO3)3", "space_group": "P2_1/c", "property": "electric field gradients and quadrupole couplings", "method": {"name": "r²SCAN", "program": "dft", "known_error": "In our tests on 74 crystals, none a known magnet or with a U, 83 quadrupole couplings lay typically 10% from the measured ones, but small ones can be far off, and in four salts with nearly degenerate d orbitals Fe's Mössbauer splittings were mostly 1.6 to 3 times too large."}, "notes": ["The gradients are for atoms at rest. Vzz is the tensor's principal value of largest size. A coupling is the size of eQVzz/h, for the isotope's tabulated quadrupole moment Q (Stone, IAEA, INDC(NDS)-0833, 2021). A site's number counts its element's sites in the structure's order.", "Spin–orbit coupling is left out, which can move the gradients at and beside Yb. In our tests it moved some heavy elements' by next to nothing, and Bi's in Bi₂Se₃ by over half.", "The gradients are those of the magnetic state, whose order, uneven filling of the orbitals or slight distortion can give a site a gradient or an asymmetry that the structure's symmetry forbids. Where it makes a site's atoms differ, the largest is given. An NQR line leaves out the hyperfine field of that order, which would split it.", "The remaining notes are on the crystal's structure and ground state.", "r²SCAN binds trivalent Yb too weakly, by about 0.6 eV for each Yb atom beyond its usual error, and divalent YbCl₂ by 0.4, in our tests against measurement. It also puts Yb's filled 4f levels too high, which narrows the gap of a compound of divalent Yb or closes it.", "Beside the open 4f shell of trivalent Ce, Eu or Yb, the gap in r²SCAN usually opens at the 4f levels, and was 4 to 8 times too narrow in our tests on five oxides.", "With spin–orbit coupling a gap in r²SCAN is usually too narrow, so it needn't be nearer the real one than the gap without.", "r²SCAN can choose the wrong magnetic order, or give one to a crystal that really has none."], "caution": "Some of these results are doubtful; see the notes after them.", "structure": {"cell": {"a": 7.131, "b": 16.257, "c": 6.583, "beta": 105.17}, "sites": [["Li", "4e", 0.046, 0.0301, 0.1704], ["Li", "4e", 0.0625, 0.7052, 0.0446], ["Li", "4e", 0.1934, 0.535, 0.0545], ["Li", "4e", 0.2161, 0.2055, 0.8671], ["Li", "4e", 0.3641, 0.0533, 0.9169], ["Li", "4e", 0.4298, 0.0033, 0.323], ["Yb", "4e", 0.4203, 0.6909, 0.8467], ["B", "4e", 0.0609, 0.6157, 0.6887], ["B", "4e", 0.2155, 0.1214, 0.5001], ["B", "4e", 0.414, 0.6356, 0.3375], ["O", "4e", 0.0368, 0.0886, 0.4152], ["O", "4e", 0.0803, 0.6989, 0.7305], ["O", "4e", 0.1078, 0.0797, 0.9246], ["O", "4e", 0.2241, 0.5683, 0.7686], ["O", "4e", 0.2422, 0.2033, 0.5598], ["O", "4e", 0.3519, 0.686, 0.1641], ["O", "4e", 0.383, 0.0748, 0.5378], ["O", "4e", 0.4085, 0.5526, 0.3235], ["O", "4e", 0.4924, 0.6742, 0.5286]], "relaxed_in": "r²SCAN", "starting_structure": "a measured one from the Crystallography Open Database"}, "values": {"sites": {"Li1": {"Vzz_1e21_V_per_m2": 0.21, "asymmetry": 0.62, "isotope": "7Li", "quadrupole_coupling_size_MHz": 0.202, "highest_NQR_line_MHz": 0.107}, "Li2": {"Vzz_1e21_V_per_m2": 0.106, "asymmetry": 0.46, "isotope": "7Li", "quadrupole_coupling_size_MHz": 0.103, "highest_NQR_line_MHz": 0.053}, "Li3": {"Vzz_1e21_V_per_m2": 0.168, "asymmetry": 0.48, "isotope": "7Li", "quadrupole_coupling_size_MHz": 0.163, "highest_NQR_line_MHz": 0.084}, "Li4": {"Vzz_1e21_V_per_m2": 0.144, "asymmetry": 0.16, "isotope": "7Li", "quadrupole_coupling_size_MHz": 0.139, "highest_NQR_line_MHz": 0.07}, "Li5": {"Vzz_1e21_V_per_m2": 0.24, "asymmetry": 0.67, "isotope": "7Li", "quadrupole_coupling_size_MHz": 0.231, "highest_NQR_line_MHz": 0.124}, "Li6": {"Vzz_1e21_V_per_m2": 0.21, "asymmetry": 0.92, "isotope": "7Li", "quadrupole_coupling_size_MHz": 0.202, "highest_NQR_line_MHz": 0.115}, "Yb": {"Vzz_1e21_V_per_m2": null}, "B1": {"Vzz_1e21_V_per_m2": 2.7, "asymmetry": 0.09, "Vzz_axis": "at 90° to its shortest bond (to O)", "isotope": "11B", "quadrupole_coupling_size_MHz": 2.65, "highest_NQR_line_MHz": 1.33}, "B2": {"Vzz_1e21_V_per_m2": 2.68, "asymmetry": 0.14, "Vzz_axis": "at 90° to its shortest bond (to O)", "isotope": "11B", "quadrupole_coupling_size_MHz": 2.63, "highest_NQR_line_MHz": 1.32}, "B3": {"Vzz_1e21_V_per_m2": 2.72, "asymmetry": 0.15, "Vzz_axis": "at 89° to its shortest bond (to O)", "isotope": "11B", "quadrupole_coupling_size_MHz": 2.67, "highest_NQR_line_MHz": 1.34}, "O1": {"Vzz_1e21_V_per_m2": -5.23, "asymmetry": 0.84, "isotope": "17O", "quadrupole_coupling_size_MHz": 3.24, "highest_NQR_line_MHz": 0.878}, "O2": {"Vzz_1e21_V_per_m2": 4.47, "asymmetry": 0.98, "isotope": "17O", "quadrupole_coupling_size_MHz": 2.77, "highest_NQR_line_MHz": 0.734}, "O3": {"Vzz_1e21_V_per_m2": -4.9, "asymmetry": 0.9, "isotope": "17O", "quadrupole_coupling_size_MHz": 3.03, "highest_NQR_line_MHz": 0.814}, "O4": {"Vzz_1e21_V_per_m2": -4.05, "asymmetry": 0.97, "isotope": "17O", "quadrupole_coupling_size_MHz": 2.51, "highest_NQR_line_MHz": 0.666}, "O5": {"Vzz_1e21_V_per_m2": 4.48, "asymmetry": 0.95, "isotope": "17O", "quadrupole_coupling_size_MHz": 2.77, "highest_NQR_line_MHz": 0.739}, "O6": {"Vzz_1e21_V_per_m2": 4.92, "asymmetry": 0.81, "isotope": "17O", "quadrupole_coupling_size_MHz": 3.05, "highest_NQR_line_MHz": 0.831}, "O7": {"Vzz_1e21_V_per_m2": -4.26, "asymmetry": 0.92, "isotope": "17O", "quadrupole_coupling_size_MHz": 2.63, "highest_NQR_line_MHz": 0.706}, "O8": {"Vzz_1e21_V_per_m2": -5.97, "asymmetry": 0.58, "isotope": "17O", "quadrupole_coupling_size_MHz": 3.7, "highest_NQR_line_MHz": 1.05}, "O9": {"Vzz_1e21_V_per_m2": 4.62, "asymmetry": 0.82, "isotope": "17O", "quadrupole_coupling_size_MHz": 2.86, "highest_NQR_line_MHz": 0.78}}}, "ground_state": {"method": "r²SCAN", "program": "dft", "energy_above_hull_meV_per_atom": 3, "magnetic_order": "ferromagnetic", "kind_of_order_is_decided_in_this_method": false}, "notes_on_the_results": {"notes": ["In 10²¹ V/m², Vzz comes out as −9.39 (asymmetry 0.79) at Yb. That isn't given as a value, since the f shell may be partly filled, and this calculation can't be relied on for which of its orbitals are filled.", "By Löwdin's projections, B1's p orbital along the axis of Vzz holds 0.57 electrons, and the two across it 0.66 each on average; B2's p orbital along the axis of Vzz holds 0.57 electrons, and the two across it 0.66 each on average; B3's p orbital along the axis of Vzz holds 0.54 electrons, and the two across it 0.65 each on average. These counts move charge from anions to cations, so they compare only between sites with like neighbours, and to about 0.03 electron. In our tests an imbalance of under 0.2 electron followed the gradient poorly.", "Where the asymmetry is near 1, Vzz's sign and axis say little.", "The remaining notes are on the crystal's structure and ground state.", "The magnetic order is undecided, since the lowest states are too close to rank with confidence.", "The ground state's band edges weren't searched for again with spin–orbit coupling, so its gap with that may be too wide."]}, "run_times": {"this_property": ["r²SCAN single point with electric field gradients (76 atoms, 60 k-points, spin-polarised): 5.3 min on 16 vCPUs (Intel Xeon).", "r²SCAN single point (76 atoms, 60 k-points, spin-polarised): 4.1 min on 16 vCPUs (Intel Xeon).", "Together these used 2.5 vCPU-hours."]}}